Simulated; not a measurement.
{"formula": "ScB2", "space_group": "P6/mmm", "property": "optical response and colour of a metal", "method": {"name": "r²SCAN", "program": "dft", "known_error": "In our tests on 21 metals, its reflectance near 633 nm missed the measured one by 4 percentage points in the median, but by 19 to 28 in copper, TiN and AuAl₂, and in an earlier test by 38 in VN."}, "notes": ["The spectrum is that of independent particles, without local fields or spin–orbit coupling. The free electrons' damping isn't calculated, but taken as 0.1 eV. The transitions between bands are smeared by 0.1 eV, and their lifetimes, which would smooth peaks and dips, are left out.", "A reflectance is a flat surface's at normal incidence, and the colour is that of its mirror reflection in daylight. They and ε are means over polarisations. The film is free-standing and has that mean ε, and the sunlight is AM1.5G. The sphere is far smaller than the wavelength, and a value for a range is a mean over photon energy.", "The lowest plasmon is taken as the first energy at which ε₁ rises through zero with an ε₂ under 2, or under 5 if that zero is sharp. The strongest peak of energy loss can lie far higher."], "values": {"unscreened_plasma_energy_of_free_electrons_eV": 5.57, "least_unscreened_plasma_energy_over_polarisations_eV": 5.32, "polarisation_of_plasmon_and_onset": "none, as they are those of the mean ε", "lowest_plasmon_eV": 1.4, "interband_onset_eV": 1.24, "width_of_clear_window_above_plasmon_eV": 0.0, "reflectance_percent": {"450 nm": 42, "550 nm": 39, "633 nm": 34, "650 nm": 33}, "permittivity_at_633_nm": {"ε1": 8.5, "ε2": 7.4}, "interband_ε2": {"0.5 eV": 0.0, "0.75 eV": 0.0, "1 eV": 0.12, "1.25 eV": 1.1, "1.5 eV": 2.6, "2 eV": 7.4, "3 eV": 10, "5 eV": 6.9}, "colour_CIELAB": {"L*": 69, "a*": -4, "b*": -4, "C*": 6}, "sunlight_absorbed_by_an_opaque_piece_percent": 50, "daylight_through_a_10_nm_film_percent": 37, "width_of_hyperbolic_range_eV": 0.0, "absorption_of_a_small_sphere_in_water_um2_per_um3": {"400 to 700 nm": 13, "700 to 1350 nm": 15}, "mean_interband_ε2_from_800_to_2500_nm": 0.7}, "structure": {"cell": {"a": 3.142, "c": 3.526}, "sites": [["Sc", "1a", 0, 0, 0], ["B", "2d", "1/3", "2/3", 0.5]], "relaxed_in": "r²SCAN", "starting_structure": "a measured one from the Crystallography Open Database"}, "ground_state": {"method": "r²SCAN", "program": "dft", "energy_above_hull_meV_per_atom": 0, "magnetic_order": "none"}, "notes_on_the_results": {"notes": ["The free electrons' plasma energy is 5.57 eV (5.7 across c and 5.3 along c). With the transitions between bands, the lowest plasmon lies at 1.40 eV, where the mean ε₁ rises through zero and ε₂, with the free electrons' part, is 3.1. With such a loss a zero counts only if its width is under a fifth of its energy, and this one's is 0.24 eV, which depends on the assumed damping. By axis, the lowest plasmons are: none under 8 eV (a zero at 1.38 eV is too damped) across c and 1.43 eV along c.", "Up to 8 eV, the mean ε₂ of the transitions between bands has a local peak of 14 at 2.5 eV. It first reaches 1 at 1.24 eV. It is over 1 at the plasmon, so no clear window, in which it would stay under 1, opens there.", "At 633 nm, depending on the polarisation, it reflects 36% across c and 30% along c, a contrast of 6 points.", "Between 0.5 and 5 eV, a small sphere of it in water absorbs with its most prominent peak at 1.30 eV, where its cross-section for each volume is 61 μm² per μm³ and ε is −3.4 + 1.3i for the polarisation that absorbs most. The sphere's plasmon needs ε₁ near −3.5 and a small ε₂.", "From 7.26 eV to 7.93 eV, ε₁ is negative for one polarisation and positive for another, and that is the widest of several such stretches. But to count as hyperbolic it has to be larger in size than ε₂ in both, and no such range is 0.05 eV wide. Within that stretch it comes nearest at 7.64 eV, where ε is 2.6 + 5.9i across c and −0.83 + 6.7i along c."]}, "run_times": {"this_property": ["r²SCAN single point with independent-particle optics (3 atoms, 2,352 k-points, 17 empty bands): 78 s on 4 vCPUs (AMD EPYC)."]}}